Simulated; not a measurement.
{"formula": "Mn2B", "space_group": "I4/mcm", "property": "relaxed structure and ground state", "method": {"name": "r²SCAN0", "program": "dft", "in_general": "The crystal is relaxed with density functional theory in a plane-wave PAW code, using r²SCAN0, a hybrid of r²SCAN with a quarter of exact exchange, with spin. DFT starts from a learned potential's guess (PET-MAD or PET-OMat) where that lies near the starting structure, and from the starting structure too where the guess goes far. A few collinear magnetic orders are tried wherever a moment survives, and the relaxation keeps the starting symmetry unless such an order lowers it. All this is at 0 K, for perfectly ordered crystals, without zero-point energy, spin–orbit coupling, a Hubbard U or long-range dispersion forces. Here r²SCAN relaxes each crystal first and searches its magnetic orders. r²SCAN0 then relaxes it again on a coarser k-mesh, and its energy is corrected to the usual mesh by the change that r²SCAN shows between the two. In HSE06, where we tested it, that leaves an error of about 2 meV per atom in an insulator, and up to 20 in a metal. Where both functionals give a crystal no moments and a gap of over 0.15 eV, and r²SCAN shows that the coarser mesh displaces its structure, that is corrected in the same way.", "caveats": ["In a magnetic alloy or element, r²SCAN0 has several states of the d orbitals, and one of lower symmetry may lie below this one. In our tests in HSE06 one did in four of eight such metals, by 0.04 to 0.21 eV per atom. Opposed spins can themselves lower the symmetry and reach such a state, so the difference between the two orders may be off by as much."]}, "notes": ["In a magnetic alloy or element, r²SCAN0 has several states of the d orbitals, and one of lower symmetry may lie below this one. In our tests in HSE06 one did in four of eight such metals, by 0.04 to 0.21 eV per atom. Opposed spins can themselves lower the symmetry and reach such a state, so the difference between the two orders may be off by as much.", "r²SCAN0 began from r²SCAN's result, and ran on a coarser k-mesh. Its energy is corrected to the usual mesh by the change that r²SCAN shows between the two, which in a metal leaves it uncertain by 5 to 20 meV per atom."], "values": {"volume_Å3_per_atom": 11.92, "density_g_per_cm3": 5.6, "formation_energy_eV_per_atom": 0.239, "band_gap_eV": 0.0, "magnetic_order": "ferromagnetic", "net_spin_moment_μB_per_formula_unit": 7.41, "largest_atomic_spin_moment_μB": 3.81}, "structure": {"cell": {"a": 5.459, "c": 4.801}, "sites": [["Mn", "8h", 0.1773, 0.6773, 0], ["B", "4a", 0, 0, 0.25]], "relaxed_in": "r²SCAN0", "starting_structure": "a measured one from the Crystallography Open Database", "before_relaxation": {"space_group": "I4/mcm", "cell": {"a": 5.148, "c": 4.208}, "sites": [["Mn", "8h", 0.163, 0.663, 0], ["B", "4a", 0, 0, 0.25]]}}, "measured": ["Measured at an unlisted temperature: a = 5.148 Å and c = 4.208 Å (Acta Chemica Scandinavica, 1950; COD 1511237). The relaxed volume is 28.3% larger. In the measured cell, the relaxed fractional coordinates put every atom within 0.11 Å of its measured place. One B atom's nearest neighbours in the measured crystal include B at 2.10 Å, and in the relaxed one those two lie 2.40 Å apart."], "notes_on_the_results": {"notes": ["Relaxed Mn₂B: space group I4/mcm, 6 atoms in the primitive cell, 11.92 Å³ per atom, 5.60 g/cm³", "Neighbours: Mn has 4 B at 2.34 Å and 7 Mn (2 at 2.65, 1 at 2.74 and 4 at 2.84 Å). B has 8 Mn at 2.34 Å and 2 B at 2.40 Å.", "Formation energy: 0.239 eV per atom, from antiferromagnetic δ-Mn (space group Im-3m, not its usual form) and α-rhombohedral B (space group R-3m).", "Magnetism: ferromagnetic, with a net moment of 7.41 μB per formula unit (μ₀M = 2.414 T). The moments within atomic spheres, whose radii are about 0.4 of each atom's shortest bond and so grow with it, are Mn 3.81, B −0.46 μB. r²SCAN searched the magnetic orders from 16 collinear starts, and its best with opposed spins was then relaxed in r²SCAN0 too. In r²SCAN0 that lies 325 meV per Mn above parallel spins, give or take 30 on these k-meshes. In r²SCAN itself, the best order with opposed spins lies 277 meV per magnetic atom below parallel spins.", "r²SCAN had relaxed the crystal to 9.16 Å³ per atom.", "Band gap (r²SCAN0): none, so it is a metal."]}, "run_times": {"this_calculation": ["r²SCAN single point, 27 runs: from 3 s (6 atoms, 9×9×9 k-mesh, light settings) to 34 s (6 atoms, 12×12×12 k-mesh, spin-polarised) on 4 vCPUs (AMD EPYC), summing to 4.1 min.", "r²SCAN single point, 2 runs (spin-polarised): 6 s (12 atoms, 384 k-points, light settings) and 9 s (6 atoms, 12×12×12 k-mesh) on 16 vCPUs (AMD EPYC).", "r²SCAN relaxation (6 atoms, 9×9×9 k-mesh, spin-polarised, 10 steps): 15 s on 4 vCPUs (AMD EPYC).", "r²SCAN relaxation, 4 runs (6 atoms, spin-polarised): from 6 s (9×9×9 k-mesh, 8 steps) to 12 s (9×9×9 k-mesh, 7 steps) on 16 vCPUs, summing to 32 s.", "r²SCAN0 single point, 6 runs (6 atoms, 6×6×6 k-mesh, spin-polarised): 75 s to 2.6 min each on 16 vCPUs, summing to 12 min.", "r²SCAN0 relaxation, 3 runs (6 atoms, 6×6×6 k-mesh, spin-polarised): from 3.5 min (4 steps) to 17 min (10 steps) on 16 vCPUs, summing to 24 min.", "Together these used 10 vCPU-hours."]}}